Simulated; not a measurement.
{"formula": "HfZr3O8", "space_group": "P1", "property": "point defect", "of": {"defect": "Cl on O's site", "site": ["O", "1a", 0.3392, 0.361, 0.4006]}, "method": {"name": "r²SCAN supercell at one k-point, searched from several starting structures in PBEsol, corrected for its size, and set against HSE06's band edges, with the energies of the states that are stable or nearly so from a larger supercell of 192 atoms", "program": "VASP 6.6.1, with our DFT code for the band edges and the permittivity, and pydefect 0.10.1 for the correction", "known_error": "Twenty donors' levels were 0.15 eV from measured ones on average, but the seven deeper than 0.1 eV were 0.4 off and the worst 1.4; formation energies were 0.5 eV off for Schottky and Frenkel pairs, nearly all in halides, and a like calculation of neutral oxygen vacancies was 0.8 eV off; those tests had no larger supercell."}, "notes": ["Only the nearest neighbours are listed, so longer bonds may be left out. An element's sites are numbered in the order in which the structure lists them. HSE06 often makes so wide a gap too narrow, by a few tenths of an eV or, in the widest, by over 2 eV, so levels may lie further from one edge or both than is given, and one just inside the true gap may be missed. The edges' error also passes into the formation energies of charged states, and of those with a shallow or localised carrier.", "The remaining notes are on the crystal's structure and ground state.", "The gap in r²SCAN is typically 20 to 30% too narrow, by our tests."], "caution": "Some of these results are doubtful; see the notes after them.", "structure": {"cell": {"a": 5.062, "b": 5.088, "c": 5.276, "alpha": 89.92, "beta": 89.98, "gamma": 89.85}, "sites": [["Hf", "1a", 0, 0, 0], ["Zr", "1a", 0.0015, 0.4996, 0.5627], ["Zr", "1a", 0.534, 0.9992, 0.501], ["Zr", "1a", 0.5339, 0.4999, 0.0624], ["O", "1a", 0.1996, 0.8585, 0.6688], ["O", "1a", 0.2, 0.3551, 0.8999], ["O", "1a", 0.3337, 0.8597, 0.1672], ["O", "1a", 0.3392, 0.361, 0.4006], ["O", "1a", 0.732, 0.7508, 0.8025], ["O", "1a", 0.7329, 0.2495, 0.7626], ["O", "1a", 0.8059, 0.7519, 0.3005], ["O", "1a", 0.807, 0.2502, 0.261]], "relaxed_in": "r²SCAN", "starting_structure": "an ordered model of a disordered alloy, made by putting other elements into a structure from the Materials Project or the Crystallography Open Database and relaxing it with the learned potential PET-OMat"}, "values": {"host_band_gap_eV": 5.54, "stable_charges": null, "transition_levels": [{"charges": "+1/0", "above_valence_band_eV": 4.76, "below_conduction_band_eV": 0.78, "kind": "electron localised at the defect"}, {"charges": "0/-1", "above_valence_band_eV": null, "below_conduction_band_eV": null}], "formation_energy_with_fermi_level_at_valence_band_top_eV": {"+1": -1.78, "0": 2.98, "-1": null}, "formation_energy_with_fermi_level_in_mid_gap_eV": 0.99, "growth_for_these_energies": {"favours_the_defect": "most", "chemical_potentials_from_elements_at_0_K_eV": {"Cl": -2.32, "O": -4.99}, "in_equilibrium_with": ["the phases into which the crystal would decompose, in its place", "solid HfO₂ from the Materials Project", "solid ZrCl₂ from the Materials Project"]}, "unpaired_electrons": {"+1": 0, "0": 1, "-1": 0}, "capture_of_a_carrier": {"charge_before": 0, "captures": "hole", "zero_phonon_line_eV": 4.76, "relaxation_energy_eV": 0.68, "mean_phonon_energy_meV": 69, "huang_rhys_factor": 9.8, "classical_barrier_to_nonradiative_capture_eV": 6.13, "emission_peak_if_radiative_eV": 4.08, "emission_width_at_300_K_eV": 0.55}}, "ground_state": {"method": "r²SCAN", "program": "our DFT code", "energy_above_hull_meV_per_atom": 18, "magnetic_order": "none"}, "notes_on_the_results": {"notes": ["Charges from +1 to −3 were calculated, in a supercell of 96 atoms whose images lie 10.6 Å apart. There, at one mean-value k-point, away from Γ, VASP relaxed 67 defect structures with PBEsol, and then, with r²SCAN, the best at each charge that the defect held. A relaxation stops, often at its first step in the second functional, once it is predicted to gain under 4 meV more in the first or 8 meV in the second, and that gain is counted. One that runs out of steps may have up to 50 meV left. The size correction (after Kumagai and Oba) uses a static permittivity of 21 to 27 by axis. Each of three sites of O had its own search through the charges. The numbers here are for the site O4, on which the defect costs least in r²SCAN, to within 0.05 eV, at a charge of 0. Of the eight sites that O has, only three were calculated.", "Aligned by the mean electrostatic potential, HSE06's valence-band top lies 0.73 eV below r²SCAN's, and its conduction-band bottom 0.39 eV above r²SCAN's, whose gap is 4.42 eV with the supercell's settings. These values leave out spin–orbit coupling, which hardly changes the ground state's gap. Unless it is said below, a deep level stays put while those edges move, so its depth changes by that edge's shift.", "With r²SCAN, VASP also relaxed the states that are stable or nearly so in a larger supercell, of 192 atoms whose images lie 14.3 Å apart, and corrected them likewise. That changed their energies by +0.03 eV at +1, 0.00 eV at 0 with the electron trapped, −0.07 eV at −1, +0.13 eV at −2 and +0.28 eV at −3. The results include those changes, while the structures, the relaxation that follows a capture and any other state's energy are the first cell's. Counting from the valence-band top, the first cell alone gave (+1/0) at 4.79 eV; (0/−2) unsettled at 5.04 eV; (−2/−3) at 5.08 eV. Not all of that is settled. A still larger cell might move (−2/−3) by up to as much again, either way.", "At the level (+1/0) the electron is localised on a single Zr (one with 1 Cl and 6 O neighbours). Its energy is taken from the orbital that it fills, in the distorted cell with that orbital empty, since r²SCAN would spread it out, and moves with the conduction-band bottom from r²SCAN to HSE06.", "At a charge of +1, it has 3 Zr at 2.39 to 2.52 Å and 5 O at 2.58 to 2.82 Å, where O had 3 Zr at 2.04 to 2.16 Å and 5 O at 2.54 to 2.99 Å, and lies 0.3 Å off the site. At a charge of −2, with one unpaired electron and 61% of the atoms' spin on two Zr, it has 3 Zr at 2.43 to 2.56 Å and 6 O at 2.62 to 2.86 Å, where O had 3 Zr at 2.04 to 2.16 Å and 6 O at 2.54 to 2.99 Å. At a charge of −3, it has 3 Zr at 2.43 to 2.60 Å and 6 O at 2.62 to 2.90 Å, where O had 3 Zr at 2.04 to 2.16 Å and 6 O at 2.54 to 2.99 Å, and lies 0.3 Å off the site. At a charge of 0 the defect has the localised electron. 55% of its orbital is on one Zr, with 15% in all on two more Zr nearby. The first Zr's 6 bonds to O, of 2.05 to 2.24 Å, change by between −0.01 and +0.10 Å, and its bond to Cl, of 2.39 Å, hardly changes.", "At a charge of −1 it or the atoms near it can rearrange, but the best such structure that was found misses being stable by 0.54 eV where it comes nearest: it has 3 Zr at 2.37 to 2.53 Å, 5 O at 2.52 to 2.86 Å and 1 Hf at 2.60 Å, where O had 3 Zr at 2.04 to 2.16 Å and 2 O at 2.54 to 2.73 Å, and lies 0.8 Å off the site.", "These energies put the crystal 18 meV per atom above its competing phases of other formulas, which is within the functional's error, so it is taken as level with them, which narrows the chemical potentials' range or fixes them.", "At a charge of 0 the defect can capture a hole from the valence-band top, which frees 4.76 eV. The atoms then move, by 1.4 amu^½ Å in mass-weighted distance, and give 0.68 eV to phonons, so the emission peaks at 4.08 eV. Of that relaxation, 0.26 eV is the correction for the cell's size, mostly for the ions' polarisation beyond it. The motion and its forces are only those within the cell. By the forces that set off that motion, the phonons' mean energy is 69 meV, and so the Huang–Rhys factor is 9.8. That makes the band 0.51 eV wide at half its height in the cold, and 0.55 eV at 300 K. The two states' parabolas cross 6.1 eV up, which is the classical barrier to capture without light. Any error in HSE06's gap passes into these energies. Stiff modes rule the phonons' mean energy, so the Huang–Rhys factor is a lower bound. The hole is taken from its band's edge, though by this method it first traps itself in this crystal, by 0.47 eV, which would lower the zero-phonon line by as much. In our tests in GaN, this method's emission peaks were 0.15 to 0.9 eV too low.", "The levels on the other sites are only for information, and are from r²SCAN's energies in the first supercell, counted from HSE06's valence-band top. On O7 it costs 0.73 eV more in mid-gap, and has (+1/0) at 4.59 eV; (0/−1) unsettled at 4.88 eV. On O6 it costs 0.81 eV more in mid-gap, and has (+1/0) at 4.61 eV; (0/−1) unsettled at 4.80 eV; (−1/−3) at 5.33 eV.", "At a charge of −2, but for the move of the conduction-band bottom to HSE06's, electrons are bound hardly more deeply than in the perfect crystal, if at all, and may lie on the host. So that charge isn't counted. The closed shell at a charge of −1 came out unstable beside a stable open one, from whose structure it wasn't started. So a lower form or spin of it may have been missed, and its energy and levels aren't settled. By this method an electron also traps itself in the perfect crystal, by 0.32 eV, so no more than the rest of its depth binds it to the defect. Whether a charge more negative than −1 is stable isn't known, since that turns on an energy that this method can't give.", "These numbers aren't settled, and are only for information. The charges that came out stable are +1, 0, −2 and −3. With the Fermi level at the valence-band top, the formation energy came out at 8.62 eV at a charge of −1, 13.19 eV at −2 and 18.42 eV at −3. Counted from the valence-band top, the runs put the level (0/−2) at 5.11 eV and the level (−2/−3) at 5.23 eV.", "Cl₂ and O₂ are taken as no richer than at 1000 K and 1 bar, and all else is at 0 K. With the Fermi level less than 1.78 eV above the valence-band top its energy is below zero, so it would form until it had pushed the Fermi level back."]}, "run_times": {"this_property": ["Our DFT code, r²SCAN single point (12 atoms, 72 k-points): 7 s on 4 vCPUs (AMD EPYC 9R45).", "Our DFT code, HSE06 single point with band energies (12 atoms, 36 k-points, bands at 8 k-points): 76 s on 16 vCPUs (AMD EPYC).", "Our DFT code, r²SCAN single point with band energies (12 atoms, 128 k-points, bands at 4 k-points): 14 s on 4 vCPUs (Intel Xeon 6975P-C).", "Our DFT code, r²SCAN DFPT Γ-point phonons, permittivity and Born charges with their ground state (12 atoms, 72 k-points, further k-points of its own for the field's response): 3.4 min on 4 vCPUs (Intel Xeon Platinum 8259CL).", "pydefect, finite-size charge corrections, 89 runs: 2 to 5 s each on 4 vCPUs, summing to 3.9 min.", "Its runs, timed or not, include those on the perfect crystal, and any on an element, but not those behind its hull of competing phases."]}}